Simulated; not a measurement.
{"formula": "CaGa2As2", "space_group": "R-3m", "property": "band gap under pressure", "method": {"name": "r²SCAN, from cells of slightly less and more volume with the shape and atoms relaxed, at 0 K", "program": "dft", "known_error": "In our tests of r²SCAN on nine mostly stiff crystals without moments, the gap's dE/d ln V was on average 1.0 eV from the measured one and its dE/dP 7 meV per GPa, though a soft crystal's error per GPa can be many times that."}, "caution": "Some of these results are doubtful; see the notes after them.", "values": {"gap_slope_with_pressure_meV_per_GPa": 14.1, "gap_slope_with_log_volume_eV": -0.88, "least_direct_gap_slope_with_log_volume_eV": -4.46, "hydrostatic_bulk_modulus_GPa": 61.9}, "structure": {"cell": {"a": 3.987, "c": 24.966}, "sites": [["Ca", "3a", 0, 0, 0], ["Ga", "6c", 0, 0, 0.4513], ["As", "6c", 0, 0, 0.2564]], "relaxed_in": "r²SCAN", "starting_structure": "a calculated one from the Materials Project"}, "ground_state": {"method": "r²SCAN", "program": "dft", "energy_above_hull_meV_per_atom": 0, "band_gap_eV": 0.18, "magnetic_order": "none"}, "notes_on_the_results": {"notes": ["With 1% less and more volume (steps of 0.01 in ln V), and the shape and atoms relaxed, the pressure changes by +0.63 and −0.61 GPa, which is a bulk modulus of 61.9 GPa. Each 1% of volume changes a by 0.31% and c by 0.37%.", "The r²SCAN gap changes by +9 meV when squeezed and by −9 meV when stretched, so dE/d ln V is −0.88 eV and dE/dP is 14.1 meV per GPa.", "The least direct gap changes by +44 meV when squeezed and by −45 meV when stretched, so its dE/d ln V is −4.46 eV and its dE/dP is 72.1 meV per GPa.", "A slope of under 1 eV in the volume is within the method's error, so even its sign is unsure.", "The remaining notes are on the crystal's structure and ground state.", "In r²SCAN, a gap as narrow as this crystal's is often half the real one, or less."]}, "run_times": {"this_property": ["r²SCAN relaxation in a fixed cell, 7 runs (5 atoms, 392 k-points): from 6 s (1 step) to 14 s (4 steps) on 4 vCPUs (AMD EPYC), summing to 74 s.", "r²SCAN single point with band energies, 3 runs (5 atoms, 242 k-points, bands at 150 k-points): 11 to 13 s each on 4 vCPUs (AMD EPYC), summing to 36 s.", "Together these used 7.3 vCPU-minutes."]}}